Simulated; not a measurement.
{"material": "amorphous Ta₅₉Ge₂₁Hf₂₀ oxide", "family": "optical oxide films and glasses", "design": {"base": "Ta", "second": "Hf", "second_percent": 20, "third": "Ge", "third_percent": 21, "fourth": null, "fourth_percent": 0}, "nominal_atomic_percent": {"Ge": 6.37, "Hf": 6.07, "O": 69.65, "Ta": 17.91}, "method": "One cell of this glass, which learned potentials quenched from the melt and DFT then relaxed. One cell's values scatter about the glass's. Springs kept the hot anions from pairing. So fast a quench leaves more disorder than a real glass has, and the composition may really crystallise or unmix. VASP then calculated the cells in r²SCAN+rVV10 at one k-point, without spin. A cell counts as relaxed if no force is over 0.15 eV/Å. A learned potential proposes how the ions follow a strain or a field, and directions in which it slides are pinned. That can leave one cell's modulus a fifth too high. The moduli are Voigt's averages, an upper bound. Neighbours are counted within 1.32 times the cation's usual distance to its three nearest anions, and their means are over the cations. The mean bond length averages each kind of bond's median. The formation energy is from the elements' crystals and molecules, whose runs had their own cutoff and k-meshes, with no correction. The electrons' responses are plain r²SCAN's. The spectrum is of independent electrons on a finer mesh, with the empty bands raised by HSE06's shift. Tauc's line is fitted where α is 30,000 to 200,000 per cm, and no gap is given where it ends well below the cells' lowest transitions. The index is at 633 nm, from ε∞ in a finite field, with that spectrum's dispersion.", "check_against_measurements": {"summary": "Against measurements on dense films and bulk glasses of oxides and oxynitrides, this method's mean error, and its root-mean-square error in a change, were: density 1% low and 5% (45 cases); Young's modulus 18% low and 21% (29 cases); index 1% high and 3% (34 cases); dielectric constant κ 3% low and 37% (76 cases); Tauc gap 13% low and 23% (31 cases, and 1 with no value). Over amorphous materials of all sorts, they were 1% high and 2% for 50 bond lengths, and 1% high and 13% for 53 coordination numbers. No formation energy or thermal conductivity was compared.", "properties": {"density": {"bar": "met", "least_change_taken_as_resolved": "12%"}, "Young's modulus": {"bar": "missed, with an error in a change of 21% (23% among films), against a bar of 11% and 64% for predicting no change", "least_change_taken_as_resolved": "26%"}, "refractive index": {"bar": "missed, with an error in a change of 4.1% among films, against a bar of 3.5% and 19% for predicting no change", "least_change_taken_as_resolved": "7%"}, "dielectric constant κ": {"bar": "missed, with an error in a change of 37% (45% among films), against a bar of 15% and 90% for predicting no change", "least_change_taken_as_resolved": "57%"}, "Tauc gap": {"bar": "missed, with an error in a change of 23%, against a bar of 9% and 39% for predicting no change", "least_change_taken_as_resolved": "26%"}, "mean bond length": {"bar": "missed, with an error in a change of 2.7% among films, against a bar of 2% and 22% for predicting no change", "least_change_taken_as_resolved": "4%"}, "mean coordination number": {"bar": "missed, with an error in a change of 13% (15% among films), against a bar of 10% and 69% for predicting no change", "least_change_taken_as_resolved": "17%"}}}, "atoms_in_the_cell": {"Ge": 6, "Hf": 6, "O": 69, "Ta": 18}, "density_g_per_cm3": 7.462, "youngs_modulus_gpa": 99.183, "mean_coordination": 5.833, "mean_bond_length_angstrom": 1.985, "formation_energy_ev_per_atom": -2.915, "static_dielectric_constant": 15.093, "refractive_index": 2.047, "tauc_gap_ev": 4.756, "bulk_modulus_gpa": 77.049, "shear_modulus_gpa": 38.579, "electronic_dielectric_constant": 4.04, "hse06_gap_between_levels_at_gamma_ev": 4.622, "failures": [], "structure_from_the_learned_potential": {"cubic_cell_side_angstrom": 10.987, "positions_angstrom": {"Ge": [[1.78, 10.687, 7.555], [4.151, 9.419, 1.615], [9.737, 7.156, 3.276], [8.168, 8.754, 5.039], [0.246, 2.744, 9.608], [8.675, 0.262, 1.292]], "Hf": [[6.985, 3.57, 3.962], [6.393, 0.075, 6.604], [2.199, 8.428, 10.39], [7.535, 5.248, 1.226], [3.536, 5.769, 1.713], [8.586, 4.966, 9.152]], "O": [[4.107, 0.1, 9.726], [6.765, 4.815, 10.34], [8.735, 9.546, 0.839], [7.962, 9.111, 6.904], [2.68, 10.108, 0.572], [9.639, 9.231, 9.152], [5.404, 9.124, 3.061], [7.373, 10.37, 4.765], [3.453, 2.659, 9.658], [1.982, 1.404, 1.677], [10.253, 5.407, 3.338], [4.866, 6.766, 7.341], [5.957, 1.534, 7.927], [9.314, 4.647, 0.225], [6.322, 2.297, 10.42], [2.755, 5.01, 7.405], [6.591, 8.1, 9.167], [2.667, 1.179, 7.473], [10.347, 5.573, 8.306], [8.561, 6.788, 10.115], [6.478, 7.05, 1.449], [8.225, 8.253, 3.265], [5.302, 4.548, 1.351], [0.138, 3.303, 2.593], [1.483, 5.791, 1.436], [9.519, 6.768, 1.506], [9.544, 2.868, 9.156], [0.11, 0.273, 7.721], [7.253, 5.607, 3.37], [4.183, 2.976, 6.369], [0.526, 4.573, 5.81], [4.492, 6.476, 3.346], [4.836, 4.275, 8.55], [4.104, 2.262, 0.823], [5.376, 9.595, 7.511], [8.771, 3.735, 4.916], [6.673, 7.717, 5.283], [1.175, 1.274, 10.029], [7.757, 3.502, 2.144], [7.655, 6.117, 7.669], [8.728, 1.148, 10.779], [3.761, 5.376, 10.572], [9.604, 7.578, 5.132], [5.391, 2.145, 3.394], [4.196, 0.084, 2.434], [0.955, 10.308, 3.829], [3.319, 7.848, 1.299], [5.429, 9.515, 0.429], [0.713, 3.757, 10.951], [6.816, 2.131, 5.591], [4.029, 7.924, 9.561], [0.361, 7.924, 3.392], [1.902, 6.718, 8.898], [0.347, 8.0, 10.94], [7.264, 0.464, 2.282], [6.154, 4.62, 5.535], [10.794, 1.875, 4.66], [3.119, 4.06, 2.776], [10.155, 0.64, 2.129], [0.927, 7.265, 6.277], [1.859, 9.694, 6.137], [5.007, 0.17, 5.196], [1.897, 9.672, 8.941], [2.367, 1.726, 4.099], [10.048, 9.873, 5.771], [8.389, 0.744, 7.54], [1.111, 3.399, 8.195], [7.008, 10.787, 9.44], [7.484, 3.462, 8.19]], "Ta": [[10.906, 4.798, 1.368], [5.514, 9.69, 9.537], [2.873, 1.016, 10.85], [7.661, 1.687, 9.262], [6.186, 7.211, 3.262], [9.502, 8.166, 10.833], [9.529, 10.272, 7.617], [5.094, 3.732, 10.611], [0.9, 5.725, 7.333], [3.766, 6.158, 8.767], [3.033, 3.001, 7.84], [6.58, 7.554, 7.377], [0.492, 8.796, 5.093], [6.024, 3.338, 6.85], [10.51, 3.749, 4.465], [0.71, 1.014, 3.197], [3.548, 2.281, 2.779], [5.846, 0.078, 3.534]]}}, "structure_relaxed_by_dft": {"cubic_cell_side_angstrom": 10.93, "positions_angstrom": {"Ge": [[1.804, 10.596, 7.512], [4.117, 9.404, 1.626], [9.683, 7.08, 3.278], [8.174, 8.762, 5.014], [0.249, 2.711, 9.559], [8.607, 0.262, 1.254]], "Hf": [[6.963, 3.595, 3.886], [6.345, 0.07, 6.596], [2.174, 8.352, 10.371], [7.543, 5.311, 1.181], [3.542, 5.742, 1.737], [8.544, 4.921, 9.089]], "O": [[4.061, 0.076, 9.664], [6.737, 4.762, 10.289], [8.627, 9.484, 0.812], [7.893, 9.104, 6.874], [2.651, 10.057, 0.587], [9.576, 9.139, 9.086], [5.381, 9.114, 3.058], [7.338, 10.362, 4.742], [3.431, 2.648, 9.625], [1.955, 1.404, 1.677], [10.226, 5.338, 3.319], [4.854, 6.706, 7.297], [5.89, 1.56, 7.859], [9.32, 4.594, 0.178], [6.282, 2.248, 10.368], [2.769, 4.995, 7.362], [6.586, 8.053, 9.111], [2.687, 1.151, 7.443], [10.305, 5.575, 8.336], [8.418, 6.699, 10.14], [6.406, 7.058, 1.422], [8.222, 8.263, 3.246], [5.304, 4.524, 1.399], [0.158, 3.232, 2.61], [1.493, 5.748, 1.396], [9.443, 6.702, 1.509], [9.496, 2.854, 9.068], [0.127, 0.252, 7.632], [7.278, 5.637, 3.333], [4.15, 2.989, 6.284], [0.52, 4.539, 5.808], [4.474, 6.465, 3.379], [4.817, 4.235, 8.51], [4.075, 2.265, 0.84], [5.304, 9.516, 7.459], [8.701, 3.755, 4.923], [6.655, 7.718, 5.243], [1.15, 1.217, 9.948], [7.816, 3.545, 2.109], [7.646, 6.075, 7.593], [8.714, 1.127, 10.674], [3.776, 5.351, 10.554], [9.555, 7.501, 5.121], [5.363, 2.163, 3.365], [4.155, 0.118, 2.461], [0.914, 10.226, 3.789], [3.31, 7.812, 1.312], [5.406, 9.505, 0.441], [0.769, 3.68, 10.913], [6.788, 2.136, 5.518], [4.024, 7.896, 9.526], [0.402, 7.808, 3.386], [1.902, 6.654, 8.907], [0.312, 7.949, 10.899], [7.218, 0.526, 2.253], [6.091, 4.638, 5.442], [10.665, 1.811, 4.669], [3.089, 4.065, 2.813], [10.082, 0.607, 2.094], [0.913, 7.232, 6.302], [1.888, 9.623, 6.074], [4.962, 0.2, 5.197], [1.854, 9.565, 8.894], [2.316, 1.71, 4.118], [9.951, 9.8, 5.702], [8.358, 0.787, 7.455], [1.123, 3.394, 8.155], [6.965, 10.726, 9.302], [7.442, 3.445, 8.117]], "Ta": [[10.862, 4.735, 1.368], [5.463, 9.614, 9.485], [2.843, 1.019, 10.801], [7.621, 1.69, 9.177], [6.158, 7.217, 3.256], [9.411, 8.11, 10.76], [9.467, 10.229, 7.574], [5.077, 3.691, 10.593], [0.906, 5.682, 7.33], [3.769, 6.112, 8.738], [3.04, 2.98, 7.789], [6.554, 7.515, 7.313], [0.497, 8.725, 5.057], [5.99, 3.35, 6.762], [10.444, 3.702, 4.472], [0.666, 1.011, 3.188], [3.497, 2.276, 2.796], [5.824, 0.131, 3.538]]}}, "run_times": ["melt and quench on the learned potential PET-MAD-S 1.6 (with VASP's single points, to correct its pressure), 6 runs (99 to 102 atoms): 6,813 to 9,358 s each on 4 vCPUs (AMD EPYC).", "r²SCAN+rVV10 relaxation in VASP, 6 runs (99 to 102 atoms): 675 to 2,355 s each on 16 vCPUs (AMD EPYC, Intel Xeon).", "r²SCAN response to a field in VASP, 4 runs (99 to 102 atoms): 1,141 to 3,277 s each on 16 vCPUs (AMD EPYC, Intel Xeon).", "r²SCAN+rVV10 force constants in VASP, 4 runs (99 to 102 atoms): 903 to 1,805 s each on 16 vCPUs (AMD EPYC, Intel Xeon).", "r²SCAN+rVV10 elastic constants in VASP, 6 runs (99 to 102 atoms): 1,843 to 3,317 s each on 16 vCPUs (AMD EPYC).", "HSE06 levels in VASP, 4 runs (99 to 102 atoms): 242 to 320 s each on 16 vCPUs (AMD EPYC, Intel Xeon).", "r²SCAN optical spectrum in VASP, 4 runs (99 to 102 atoms): 569 to 1,512 s each on 16 vCPUs (AMD EPYC, Intel Xeon).", "r²SCAN response to a field in VASP (again, by damped steps, as the Born charges had missed their sum rule) (102 atoms): 4,341 s on 16 vCPUs (AMD EPYC)."]}